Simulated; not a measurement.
{"formula": "C20H15Br2NO", "space_group": "P-1", "property": "relaxed structure and formation energy", "method": {"name": "r²SCAN+rVV10", "program": "dft", "known_error": "On molecular and organic crystals with hydrogen in our tests, none with a Hubbard U, it put 14 formation energies 0.1 eV per atom below their measured enthalpies, and made volumes 5% too small, on average. Its competing phases and elements may have used any of our builds. Put on one zero, their energies agreed within 0.13 meV per atom in nine of ten, but about one magnetic run in fifty ended in another state."}, "notes": ["The hull is built from a list of measured and predicted phases of these elements, in the same method. Most of those were relaxed by a learned potential and then loosely by DFT, which in a few left the potential's cell as it was.", "The formation energy leaves out zero-point energy, which matters with so much hydrogen, and in our tests those of compounds rich in N–H bonds lay 0.06 to 0.19 eV per atom below their measured enthalpies.", "The cohesive energy is relative to free atoms, and not to free molecules.", "An organic compound can lie far above the hull and still keep, since its bonds change only over high barriers.", "The groups are judged by their atoms' distances, and leave out bonds to metals.", "A label such as C1 counts that element's sites, in the structure's order.", "The formation energy is relative to graphite, H₂ molecules, O₂ molecules, N₂ molecules and solid Br₂.", "Our list of phases has no other structure of this formula, so none was compared.", "In a crystal of molecules, the gap in r²SCAN+rVV10 was typically 35 to 45% narrower than by G₀W₀ in our tests."], "caution": "Some of these results are doubtful; see the notes after them.", "values": {"formation_energy_eV_per_atom": -0.01, "energy_above_hull_meV_per_atom": 254, "cohesive_energy_eV_per_atom": 5.13, "band_gap_eV": 2.52, "gap_is_direct": false, "least_direct_gap_eV": 2.59, "density_g_per_cm3": 1.74, "volume_Å3_per_atom": 10.9, "magnetic_order": "none", "covalent_groups_of_non_metals_per_formula_unit": {"C20H15Br2NO": 1}, "dimensions_of_bonding": 0, "is_polar": false, "nearest_neighbours_Å": {"H–N": 1.06, "C–H": 1.08, "C–O": 1.25, "C–N": 1.33, "C–C": 1.39, "C–Br": 1.89}, "neighbours": {"C1, C2, C5, C6, C7, C8, C9, C12, C14, C15 and C19": "1 H at 1.08 to 1.09 Å and 2 C at 1.39 to 1.42 Å (C–C–C 108 to 121°)", "C3": "3 H at 1.09 Å and 1 C at 1.51 Å", "C4": "1 O at 1.25 Å and 2 C at 1.43 and 1.51 Å", "C10, C13 and C18": "3 C at 1.40 to 1.48 Å", "C11 and C17": "2 C at 1.39 to 1.40 Å (122° apart) and 1 Br at 1.89 Å", "C16 and C20": "2 C at 1.40 to 1.48 Å and 1 N at 1.33 to 1.41 Å", "H1, H2, H3, H4, H5, H6, H7, H8, H9, H10, H11, H12, H14 and H15": "1 C at 1.08 to 1.09 Å", "H13": "1 N at 1.06 Å, facing 1 O at 1.54 Å (N–H···O 165°)", "O": "1 C at 1.25 Å", "N": "1 H at 1.06 Å and 2 C at 1.33 and 1.41 Å (C–N–C 127°)", "Br1 and Br2": "1 C at 1.89 Å"}, "lowest_mixture_of_other_formulas": [{"formula": "C", "share_of_atoms": 0.462}, {"formula": "CH4", "space_group": "I-43m", "share_of_atoms": 0.256, "formation_energy_eV_per_atom": -0.258, "structure_is_from": "the Materials Project"}, {"formula": "NH4Br", "space_group": "P-43m", "share_of_atoms": 0.154, "formation_energy_eV_per_atom": -0.6, "structure_is_from": "the Materials Project"}, {"formula": "(H3O)Br", "space_group": "R3m", "share_of_atoms": 0.128, "formation_energy_eV_per_atom": -0.827, "structure_is_from": "the Materials Project"}], "energy_above_that_mixture_meV_per_atom": 254}, "structure": {"cell": {"a": 7.572, "b": 8.051, "c": 14.516, "alpha": 80.87, "beta": 78.71, "gamma": 81.09}, "sites": [["C", "2i", -0.0405, 0.4543, 0.2142], ["C", "2i", -0.0308, 0.5543, 0.1264], ["C", "2i", 0.0122, 0.9539, 0.2554], ["C", "2i", 0.1647, 0.9302, 0.7394], ["C", "2i", 0.1174, 0.3802, 0.2474], ["C", "2i", 0.1371, 0.5838, 0.0724], ["C", "2i", 0.194, -0.0183, 0.8996], ["C", "2i", 0.2082, 0.5066, 0.5232], ["C", "2i", 0.213, 0.6795, 0.4974], ["C", "2i", 0.2552, 0.8983, 0.8191], ["C", "2i", 0.2956, 0.3958, 0.4597], ["C", "2i", 0.3205, 0.9383, 0.9611], ["C", "2i", 0.2867, 0.4065, 0.1924], ["C", "2i", 0.2949, 0.5112, 0.1057], ["C", "2i", 0.3063, 0.7397, 0.4094], ["C", "2i", 0.3874, 0.4519, 0.3692], ["C", "2i", 0.3916, 0.6275, 0.3463], ["C", "2i", 0.4276, 0.7949, 0.8328], ["C", "2i", 0.4624, 0.8265, 0.9208], ["C", "2i", 0.4538, 0.3157, 0.2245], ["H", "2i", -0.0036, 0.8277, 0.2418], ["H", "2i", 0.0588, 0.9427, 0.3226], ["H", "2i", 0.0697, 0.0678, 0.9113], ["H", "2i", 0.1543, 0.3909, 0.8998], ["H", "2i", 0.1151, 1.0036, 0.1982], ["H", "2i", 0.1713, 0.5681, 0.7437], ["H", "2i", 0.137, 0.4568, 0.5918], ["H", "2i", 0.1479, 0.7675, 0.5466], ["H", "2i", 0.1097, 0.2977, 0.3145], ["H", "2i", 0.1457, 0.6633, 0.0044], ["H", "2i", 0.3096, 0.982, 0.0289], ["H", "2i", 0.3167, 0.8736, 0.3898], ["H", "2i", 0.4045, 0.7494, 0.6679], ["H", "2i", 0.426, 0.5366, 0.065], ["H", "2i", 0.4191, 0.2285, 0.0488], ["O", "2i", 0.2251, 0.8681, 0.6637], ["N", "2i", 0.517, 0.667, 0.6901], ["Br", "2i", 0.288, 0.1613, 0.4993], ["Br", "2i", 0.477, 0.2773, 0.7697]], "relaxed_in": "r²SCAN+rVV10", "before_relaxation": {"source": "a measured one from the Crystallography Open Database", "space_group": "P-1", "cell": {"a": 8.133, "b": 8.341, "c": 14.042, "alpha": 80.32, "beta": 78.15, "gamma": 77.03}, "sites": [["C", "2i", 0.0082, 0.4298, 0.2075], ["C", "2i", 0.0114, 0.5416, 0.1238], ["C", "2i", 0.0171, 0.9359, 0.255], ["C", "2i", 0.1533, 0.9436, 0.7402], ["C", "2i", 0.1578, 0.3548, 0.2427], ["C", "2i", 0.1656, 0.5829, 0.0749], ["C", "2i", 0.1902, 0.0012, 0.9018], ["C", "2i", 0.2061, 0.5069, 0.5205], ["C", "2i", 0.2107, 0.6725, 0.4959], ["C", "2i", 0.2441, 0.9167, 0.8198], ["C", "2i", 0.3034, 0.3966, 0.4584], ["C", "2i", 0.312, 0.9571, 0.963], ["C", "2i", 0.3128, 0.3941, 0.1934], ["C", "2i", 0.3143, 0.5098, 0.1099], ["C", "2i", 0.3148, 0.7263, 0.4126], ["C", "2i", 0.4048, 0.4466, 0.3712], ["C", "2i", 0.4112, 0.6145, 0.3501], ["C", "2i", 0.4122, 0.8112, 0.8325], ["C", "2i", 0.4458, 0.8428, 0.9215], ["C", "2i", 0.4759, 0.3021, 0.226], ["H", "2i", 0.0002, 0.8255, 0.252], ["H", "2i", 0.0648, 0.935, 0.3131], ["H", "2i", 0.0863, 0.0773, 0.9141], ["H", "2i", 0.0905, 0.41, 0.9003], ["H", "2i", 0.0953, 0.9701, 0.197], ["H", "2i", 0.0968, 0.5962, 0.7587], ["H", "2i", 0.1376, 0.4695, 0.5788], ["H", "2i", 0.1419, 0.7495, 0.5367], ["H", "2i", 0.1543, 0.2775, 0.2998], ["H", "2i", 0.1684, 0.6606, 0.018], ["H", "2i", 0.3041, 0.9982, 0.0224], ["H", "2i", 0.3208, 0.8393, 0.3977], ["H", "2i", 0.403, 0.724, 0.669], ["H", "2i", 0.4185, 0.5386, 0.0769], ["H", "2i", 0.4552, 0.2067, 0.0516], ["O", "2i", 0.2037, 0.8729, 0.6654], ["N", "2i", 0.4938, 0.6727, 0.6894], ["Br", "2i", 0.2957, 0.1701, 0.4966], ["Br", "2i", 0.4456, 0.3042, 0.7621]]}}, "measured": ["The calculation began from the structure of COD 4069973 (Enk et al., Organometallics, 2009, doi:10.1021/om900549c)."], "notes_on_the_results": {"notes": ["DFT reaches this structure both by itself and after a learned potential has taken the relaxation's first steps. No distortion of lower symmetry was looked for, except any that an order of spins or orbitals brings, so the crystal may be unstable against one.", "Its volume ends 6% smaller and its cell's a ends 7% shorter than in the measured structure from which it began. The calculation leaves out thermal and zero-point expansion.", "The strongest bonds, judged by their lengths, form separate C₂₀H₁₅ONBr₂ groups, and the shortest contact between those is H–H at 2.12 Å. Between atoms other than H it is C–O at 3.07 Å.", "No moments survive from a start with parallel spins.", "The band gap is indirect, from the zone-boundary point k = (0, 0.5, 0.5) to the zone-boundary point k = (0.5, 0, 0.5). The least direct gap lies at a point near k = (0.28, −0.22, 0.25). Here k is in the reciprocal axes of the conventional cell."]}, "run_times": {"relaxation_and_ground_state": ["The learned potential PET-MAD, first guess at the structure, which DFT may not use (78 atoms): 40 s on 4 vCPUs (Intel Xeon).", "r²SCAN+rVV10 single point, 2 runs (78 atoms, 18 k-points, spin-polarised): 19 to 25 s each on 16 vCPUs (AMD EPYC).", "r²SCAN+rVV10 relaxation, 5 runs (78 atoms): from 11 s (12 k-points, 2 steps) to 1.9 min (18 k-points, 17 steps) on 16 vCPUs, summing to 3.7 min.", "r²SCAN+rVV10 single point with band energies, 2 runs (78 atoms, 18 k-points, bands at 59 k-points): 27 to 36 s each on 16 vCPUs (AMD EPYC).", "Together these used 90 vCPU-minutes."]}}